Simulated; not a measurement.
{"formula": "Mg3TiPt12", "space_group": "P4/mmm", "property": "optical response and colour of a metal", "method": {"name": "r²SCAN", "program": "dft", "known_error": "In our tests on 21 metals, its reflectance near 633 nm missed the measured one by 4 percentage points in the median, but by 19 to 28 in copper, TiN and AuAl₂, and in an earlier test by 38 in VN."}, "notes": ["The spectrum is that of independent particles, without local fields or spin–orbit coupling. The free electrons' damping isn't calculated, but taken as 0.1 eV. The transitions between bands are smeared by 0.1 eV, and their lifetimes, which would smooth peaks and dips, are left out.", "A reflectance is a flat surface's at normal incidence, and the colour is that of its mirror reflection in daylight. They and ε are means over polarisations. The film is free-standing and has that mean ε, and the sunlight is AM1.5G. The sphere is far smaller than the wavelength, and a value for a range is a mean over photon energy. The dip is the lowest clear local minimum from 390 to 750 nm, and its place is only rough.", "The lowest plasmon is taken as the first energy at which ε₁ rises through zero with an ε₂ under 2, or under 5 if that zero is sharp. The strongest peak of energy loss can lie far higher. Over 8 eV ε₁ often grazes zero, so the plasmon can be many eV wide, and another zero could have counted. Its energy hasn't been tested against measurement."], "structure": {"cell": {"a": 3.924, "c": 15.695}, "sites": [["Mg", "1a", 0, 0, 0], ["Mg", "2g", 0, 0, 0.2495], ["Ti", "1b", 0, 0, 0.5], ["Pt", "1c", 0.5, 0.5, 0], ["Pt", "1d", 0.5, 0.5, 0.5], ["Pt", "2h", 0.5, 0.5, 0.2512], ["Pt", "4i", 0, 0.5, 0.1253], ["Pt", "4i", 0, 0.5, 0.378]], "relaxed_in": "r²SCAN", "starting_structure": "a calculated one from the Alexandria database"}, "values": {"unscreened_plasma_energy_of_free_electrons_eV": 4.7, "least_unscreened_plasma_energy_over_polarisations_eV": 3.94, "polarisation_of_plasmon_and_onset": "across c", "lowest_plasmon_eV": 21.01, "interband_onset_eV": null, "reflectance_percent": {"450 nm": 64, "550 nm": 66, "633 nm": 67, "650 nm": 67}, "permittivity_at_633_nm": {"ε1": -8.7, "ε2": 37}, "dip_in_reflectance": {"wavelength_nm": 390, "reflectance_percent": 58}, "interband_ε2": {"0.5 eV": 53, "0.75 eV": 53, "1 eV": 40, "1.25 eV": 36, "1.5 eV": 34, "2 eV": 35, "3 eV": 16, "5 eV": 4.8}, "plasmonic_quality_−ε1/ε2_at_633_nm": 0.23, "colour_CIELAB": {"L*": 85, "a*": 0, "b*": 2, "C*": 2}, "sunlight_absorbed_by_an_opaque_piece_percent": 34, "daylight_through_a_10_nm_film_percent": 13, "width_of_hyperbolic_range_eV": 0.0, "absorption_of_a_small_sphere_in_water_um2_per_um3": {"400 to 700 nm": 11, "700 to 1350 nm": 3.7}, "mean_interband_ε2_from_800_to_2500_nm": 42}, "ground_state": {"method": "r²SCAN", "program": "dft", "energy_above_hull_meV_per_atom": 3, "magnetic_order": "none"}, "notes_on_the_results": {"notes": ["The free electrons' plasma energy is 4.70 eV (5.0 across c and 3.9 along c). The plasmon is given for light polarised across c, where the crystal conducts best. That polarisation's ε₁ first rises through zero at 1.30 eV, but with an ε₂ of 36 that is too damped to count as a plasmon. The lowest zero that is sharp, or has little loss, is the plasmon at 21.01 eV.", "Up to 8 eV, the mean ε₂ of the transitions between bands has a local peak of 44 at 1.8 eV. For light polarised across c, the ε₂ of the transitions between bands is already over 1 at 0.3 eV, the lowest energy that is looked at, so no onset is given. A clear window, in which it stays under 1 just above the plasmon, is looked for only where the plasmon lies under 5 eV.", "The absorption of a small sphere of it in water has no strong, clear peak between 0.5 and 5 eV, but rises to 108 μm² per μm³ by 5 eV. The sphere's plasmon needs ε₁ near −3.5 and a small ε₂.", "From 1.31 eV to 1.37 eV, ε₁ is negative for one polarisation and positive for another. But to count as hyperbolic it has to be larger in size than ε₂ in both, and no such range is 0.05 eV wide. Within that stretch it comes nearest at 1.35 eV, where ε is 1.6 + 35i across c and −1.5 + 32i along c."]}, "run_times": {"this_property": ["r²SCAN single point with independent-particle optics (16 atoms, 256 k-points, 128-point k-mesh for the optics, 271 bands, k·p interpolation between the k-points): 5.5 min on 4 vCPUs (Intel Xeon)."]}}